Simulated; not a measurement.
{"material": "P6₃/m Nb₃S₄(10-10) on Fm-3m Rh(110)", "family": "joints between two conductors", "design": {"substrate": "Rh", "film": "Nb3S4", "fit": 1}, "method": "One abrupt interface between two stoichiometric slabs in vacuum, at 0 K, with the film strained to the substrate. Indices are on the axes of each space group's standard setting. Each crystal was relaxed beforehand in r²SCAN+rVV10 in VASP. The learned potential PET-MAD ranked its faces and endings, and with D3 chose the arrangement, and but for magnetic metals and some other magnets set the film's thinning and inner displacements and each slab's far face, which DFT holds as they are. r²SCAN+rVV10 in our DFT code (PAW, 480 eV, dipole correction) relaxed up to 6 Å on each side of the interface, and the same atoms of each slab alone, for up to three pairs of endings. The values are those of the pair with the highest work of separation less the cost of its two cuts, which is the potential's less what the bare slabs gain in DFT.", "check_against_measurements": {"summary": "The works were compared with published values for 30 pairs. The 6 pairs of solid elements, whose values rest on estimated surface energies, were 0.27 J/m² off (root mean square), but the 24 of a metal on a carbide, nitride or boride, mostly measured as liquid drops and then raised by 28% (the median by which the solid metals' calculated surface energies exceed their liquids' measured surface tensions), were 1.3 J/m² too high on average, and their differences hardly beat predicting none (1.15 against 1.26 J/m²). The work functions of 41 faces, nearly all of elements, were 0.31 eV off, and 0.11 eV too low on average. Works between other compounds, and the distance, are unchecked. About a fifth of the library was added after this comparison: most of its magnets, ordered alloys and semimetals, every crystal of over 24 atoms, and those with Pr, Nd or a noble gas.", "properties": {"work of separation": {"bar": "missed, with an error in a change of 1.18 J/m², against a bar of 0.45 and 1.44 for predicting no change", "least_change_taken_as_resolved": "1.45 J/m²"}, "contact potential": {"bar": "missed, with an error in a change of 0.41 eV, against a bar of 0.30 and 0.82 for predicting no change", "least_change_taken_as_resolved": "0.45 eV"}}}, "warnings": ["Nothing tests how far the two crystals would react in time, or whether this interface could be grown. Other faces, endings or oxygen contents can give very different values."], "substrate": {"formula": "Rh", "space_group": "Fm-3m", "lattice_lengths_A": [3.795, 3.795, 3.795], "face": "(110)", "cells_in_the_ending": 1, "outer_planes_before_relaxing": "Rh, Rh at 1.3 Å, Rh at 2.7 Å", "bare_work_function_eV": 4.54}, "film": {"formula": "Nb3S4", "space_group": "P6_3/m", "lattice_lengths_A": [9.586, 9.586, 3.385], "face": "(10-10)", "cells_in_the_ending": 1, "outer_planes_before_relaxing": "Nb, S at 0.5 Å, S at 1.4 Å, Nb at 1.9 Å", "on_the_relaxed_bare_face": "each element's outermost atom lies at a depth of 0.0 Å for Nb and 0.2 Å for S", "note": "The lattice lengths are the unstrained crystal's, and the bare levels the strained film's.", "bare_work_function_eV": 3.54}, "fit": "2 cells of Nb₃S₄(10-10) on 6 of Rh(110), with [0001] along [1-1-1], in 61.1 Å² and 110 atoms; the film is strained by −2.9% and −3.0% in the plane and +2.6% along its normal", "values": {"work_of_separation_J_per_m2": 2.49, "shortest_distance_across_A": 2.25, "contact_potential_eV": -1.0}, "standard_errors": {}, "definitions": {"work_of_separation_J_per_m2": "The energy to part the interface into two relaxed slabs, with the film still strained.", "shortest_distance_across_A": "The shortest distance between an atom of the substrate and one of the film.", "contact_potential_eV": "The film's work function less the substrate's, on the bare faces that join."}, "search": ["the learned potential PET-MAD, with D3's dispersion, relaxed 32 placings of 2 pairs of endings, and has a work of separation of 2.65 J/m² for this one", "Nb₃S₄ ends, before relaxing and in one cell of its face, in Nb, S at 0.5 Å, S at 1.4 Å, Nb at 1.9 Å"], "other_endings": ["in the same DFT with Nb₃S₄ ending in S, S₂ at 0.4 Å, Nb at 0.7 Å, Nb₂ at 1.8 Å, which ranks 0.29 J/m² behind: contact potential +0.60 eV and work of separation 2.19 J/m², with a bare work function of 5.15 eV for Nb₃S₄ and S–Rh nearest across (its joined cell's furthest atom, of S, moved 0.24 Å)"], "bonding": "shortest distance across 2.25 Å (S–Rh, the film's atom first); contacts within 1.17 times their covalent radii and 0.7 Å of both atoms' shortest: S–Rh 3.3 per nm² at 2.25–2.41 Å, Nb–Rh 11.5 per nm² at 2.41–2.80 Å", "structure": {"cell_A": [[5.366, 3.794, 0.0], [-5.366, 7.589, 0.0], [0.0, 0.0, 40.96]], "symbols": "Rh Rh Rh Rh Rh Rh Rh Rh Rh Rh Rh Rh Rh Rh Rh Rh Rh Rh Rh Rh Rh Rh Rh Rh Rh Rh Rh Rh Rh Rh Rh Rh Rh Rh Rh Rh Rh Rh Rh Rh Rh Rh Rh Rh Rh Rh Rh Rh Rh Rh Rh Rh Rh Rh S S S Nb Nb Nb Nb S S S Nb S S Nb S S S Nb Nb Nb Nb S S S Nb S S Nb S S S Nb Nb Nb Nb S S S Nb S S Nb S S S Nb Nb Nb Nb S S S Nb S S Nb", "substrate_atoms": 54, "positions_from_the_learned_potential_A": [[-2.68, 3.79, 6.58], [-1.34, 5.69, 7.78], [0.0, 3.8, 9.14], [-1.34, 5.69, 10.51], [-2.68, 3.79, 11.81], [-1.34, 5.69, 13.14], [2.67, 7.59, 14.52], [-1.33, 5.71, 15.87], [-2.63, 3.85, 17.16], [-2.68, 7.59, 6.58], [-1.34, 9.49, 7.78], [0.0, 7.59, 9.14], [-1.34, 9.49, 10.51], [-2.68, 7.59, 11.81], [-1.34, 9.49, 13.14], [-2.67, 7.59, 14.45], [-1.32, 9.48, 15.83], [-2.78, 7.61, 17.03], [-5.36, 7.59, 6.58], [1.34, 1.9, 7.78], [-2.68, 7.59, 9.14], [1.34, 1.9, 10.51], [0.0, 0.0, 11.81], [1.33, 1.9, 13.14], [0.01, 0.0, 14.5], [1.32, 1.91, 15.82], [5.35, 3.79, 17.11], [0.01, 3.79, 6.58], [1.34, 5.69, 7.78], [2.68, 3.8, 9.14], [1.34, 5.69, 10.51], [0.0, 3.79, 11.81], [1.35, 5.69, 13.16], [-0.01, 3.81, 14.51], [1.38, 5.66, 15.89], [-0.03, 3.8, 17.09], [0.01, 7.59, 6.58], [-4.02, 5.69, 7.78], [-2.68, 3.8, 9.14], [-4.02, 5.69, 10.51], [0.0, 7.59, 11.81], [-4.03, 5.7, 13.12], [-0.0, 7.58, 14.48], [-4.02, 5.7, 15.86], [0.14, 7.6, 17.11], [2.69, 3.79, 6.58], [-1.34, 1.9, 7.78], [-5.36, 7.59, 9.14], [-1.34, 1.9, 10.51], [2.68, 3.79, 11.81], [4.02, 5.69, 13.15], [2.69, 3.78, 14.54], [4.0, 5.68, 15.84], [2.63, 3.68, 17.21], [-0.04, 6.09, 34.38], [-3.04, 7.49, 34.18], [0.33, 2.74, 33.86], [2.67, 2.27, 33.46], [-1.01, 4.62, 32.72], [-0.99, 7.44, 32.57], [0.73, 2.16, 31.41], [-2.26, 9.22, 31.18], [0.98, 4.65, 31.11], [-1.96, 5.97, 30.87], [-0.78, 4.3, 29.26], [0.63, 2.29, 28.83], [-0.09, 6.16, 27.82], [1.32, 4.16, 27.39], [2.54, 2.42, 25.87], [-0.4, 3.74, 25.53], [-2.51, 6.71, 25.34], [-0.14, 6.23, 25.15], [-3.79, 8.54, 24.16], [1.62, 3.74, 23.96], [-2.04, 6.03, 22.98], [0.33, 5.56, 22.79], [-1.77, 8.51, 22.63], [0.66, 2.27, 22.25], [-3.49, 8.15, 20.79], [-2.15, 6.04, 20.32], [2.67, 2.36, 19.21], [-1.35, 7.86, 18.97], [-2.72, 4.2, 34.38], [-0.36, 9.39, 34.18], [3.01, 4.63, 33.86], [-0.02, 0.38, 33.46], [1.67, 6.52, 32.72], [-3.67, 5.54, 32.57], [3.41, 4.05, 31.41], [-4.94, 7.33, 31.18], [-1.7, 2.75, 31.11], [0.72, 7.87, 30.87], [1.9, 6.19, 29.26], [3.31, 4.19, 28.83], [-2.78, 4.26, 27.82], [-1.36, 2.26, 27.39], [-0.15, 0.53, 25.87], [2.29, 5.64, 25.53], [0.18, 8.61, 25.34], [-2.83, 4.33, 25.15], [-1.11, 10.43, 24.17], [-1.06, 1.83, 23.95], [0.67, 7.95, 22.99], [-2.34, 3.65, 22.8], [-4.46, 6.64, 22.6], [3.33, 4.15, 22.25], [-0.83, 9.98, 20.8], [0.64, 7.98, 20.4], [0.02, 0.29, 19.32], [-3.98, 5.74, 18.62]], "relaxed_positions_A": [[-2.68, 3.79, 6.58], [-1.34, 5.69, 7.78], [0.0, 3.8, 9.14], [-1.34, 5.69, 10.51], [-2.68, 3.79, 11.81], [-1.34, 5.69, 13.13], [2.66, 7.59, 14.5], [-1.33, 5.7, 15.85], [-2.65, 3.84, 17.14], [-2.68, 7.59, 6.58], [-1.34, 9.49, 7.78], [0.0, 7.59, 9.14], [-1.34, 9.49, 10.51], [-2.68, 7.59, 11.81], [-1.34, 9.49, 13.13], [-2.67, 7.57, 14.45], [-1.33, 9.48, 15.81], [-2.76, 7.63, 17.03], [-5.36, 7.59, 6.58], [1.34, 1.9, 7.78], [-2.68, 7.59, 9.14], [1.34, 1.9, 10.51], [0.0, 0.0, 11.81], [1.34, 1.9, 13.13], [0.01, 0.01, 14.51], [1.34, 1.92, 15.81], [5.37, 3.82, 17.12], [0.01, 3.79, 6.58], [1.34, 5.69, 7.78], [2.68, 3.8, 9.14], [1.34, 5.69, 10.51], [0.0, 3.79, 11.81], [1.35, 5.68, 13.15], [-0.01, 3.8, 14.51], [1.36, 5.66, 15.86], [-0.03, 3.79, 17.07], [0.01, 7.59, 6.58], [-4.02, 5.69, 7.78], [-2.68, 3.8, 9.14], [-4.02, 5.69, 10.51], [0.0, 7.59, 11.81], [-4.02, 5.7, 13.12], [-0.01, 7.59, 14.48], [-4.02, 5.7, 15.88], [0.12, 7.59, 17.07], [2.69, 3.79, 6.58], [-1.34, 1.9, 7.78], [-5.36, 7.59, 9.14], [-1.34, 1.9, 10.51], [2.68, 3.79, 11.81], [4.02, 5.69, 13.14], [2.69, 3.78, 14.53], [4.01, 5.67, 15.83], [2.64, 3.69, 17.19], [-0.05, 6.11, 34.44], [-3.05, 7.51, 34.23], [0.32, 2.75, 33.92], [2.66, 2.29, 33.51], [-1.02, 4.64, 32.77], [-1.0, 7.45, 32.63], [0.72, 2.17, 31.47], [-2.26, 9.24, 31.24], [0.97, 4.67, 31.16], [-1.97, 5.98, 30.92], [-0.79, 4.31, 29.32], [0.62, 2.31, 28.88], [-0.1, 6.17, 27.88], [1.31, 4.17, 27.44], [2.53, 2.44, 25.93], [-0.4, 3.76, 25.58], [-2.51, 6.73, 25.39], [-0.15, 6.24, 25.2], [-3.8, 8.55, 24.22], [1.61, 3.75, 24.02], [-2.04, 6.04, 23.06], [0.31, 5.57, 22.83], [-1.77, 8.52, 22.7], [0.65, 2.29, 22.3], [-3.44, 8.21, 20.86], [-2.15, 6.07, 20.34], [2.68, 2.37, 19.22], [-1.34, 7.87, 18.97], [-2.73, 4.21, 34.44], [-0.36, 9.4, 34.23], [3.0, 4.65, 33.92], [-0.02, 0.39, 33.51], [1.66, 6.54, 32.77], [-3.68, 5.55, 32.63], [3.41, 4.07, 31.47], [-4.95, 7.34, 31.24], [-1.71, 2.77, 31.16], [0.71, 7.88, 30.92], [1.9, 6.21, 29.32], [3.31, 4.21, 28.88], [-2.78, 4.28, 27.88], [-1.37, 2.28, 27.44], [-0.15, 0.54, 25.93], [2.28, 5.66, 25.58], [0.17, 8.63, 25.39], [-2.83, 4.34, 25.2], [-1.12, 10.45, 24.23], [-1.06, 1.84, 24.0], [0.66, 7.95, 23.06], [-2.36, 3.66, 22.84], [-4.46, 6.65, 22.63], [3.32, 4.16, 22.3], [-0.9, 9.96, 20.85], [0.62, 8.0, 20.44], [0.06, 0.24, 19.36], [-3.98, 5.74, 18.64]], "largest_force_eV_per_A": 0.041}, "run_times": ["structure search with the learned potential PET-MAD and D3 (110 atoms): 220 s on 16 vCPUs (AMD EPYC).", "r²SCAN+rVV10 relaxation of a slab in our DFT code, 5 runs (54 to 110 atoms): 47 to 460 s each on 16 vCPUs (AMD EPYC).", "r²SCAN+rVV10 single point of a slab in our DFT code, 5 runs (54 to 110 atoms): 38 to 290 s each on 16 vCPUs (AMD EPYC, Intel Xeon)."]}